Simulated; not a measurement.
{"step": "Si2Cl6* → 2 SiCl3*", "covered_by": "N(CH3)2*, 4 in the cell, or 3.2 a nm²", "face": "tetragonal MoSi₂(112)", "about": "Part of a network of reactions for the thermal atomic layer deposition of MoSi2 on itself. The slab was cut from the crystal at rev-vdW-DF2's lattice (a = 3.215, c = 7.867 Å), and is 8.3 Å thick, with its lowest 57% of atoms held and Si outermost. In rev-vdW-DF2 it had the lowest surface energy of 19 endings of 9 low-index faces that aren't polar, each in its smallest cell, at chemical potentials midway between those of the film's equilibria with its two neighbouring solids. In rev-vdW-DF2's tests of this slab with Cl, CO and an adatom, a finer k-mesh than the energies' moved an energy of adsorption by up to 0.02 eV (1.8%), a wider cell (where the site was the same) by 0.03 eV (2.3%), and more held layers by 0.09 eV (7.4%), where the percentages are of those energies' mean size. Its outer atoms shift off their symmetric places, in patterns that lie within 0.02 eV a cell of one another. The film is taken to be this form of the crystal, though it may grow in another, or be amorphous.", "method": "Plane-wave PAW DFT in our DFT code. rev-vdW-DF2 made the structures and vibrations, from starts that learned potentials proposed, and r²SCAN+rVV10, optB88-vdW and RPBE are single points on those structures. optB88-vdW is close kin to rev-vdW-DF2, so their agreement shows little. RPBE has no dispersion, so it binds large fragments too weakly, to the slab and to each other. A star marks what is adsorbed. Energies are electronic, with no zero-point energy unless they say so. PET-MAD ran with D3 dispersion. The slab is Mo24Si60, with its lowest 48 atoms held, in a cell of 1.24 nm² by 30 Å, with a dipole correction. Its k-mesh is 2×2 shifted for structures and 3×3 for energies, which are extrapolated from a Gaussian smearing of 0.2 eV. Each energy had a search for lower electronic states. rev-vdW-DF2's also tested for a magnet, and the other methods have spin only where it found one. In a bond or a structure the slab's atoms are marked (s) and the layer's (l), and z is from the slab's highest atom under the layer alone. Atoms count as bonded within 1.22 times the sum of their covalent radii plus 0.1 Å, and hollows of different stacking aren't told apart. Wavenumbers are with the slab held still, so by the reduced mass the stretch of a bond to one of its atoms is too low, by up to about half where that atom is much the lighter. The layer is held still too, so the stretch of a heavy atom's bond to one of its light atoms can be several times too low. The layer's copies are spectators, and whatever the equation names is added to them. Every structure has that same count, which stay whole on the slab but are arranged anew, and its energy is taken against the layer alone, as its own search arranged it, which needn't be the lowest way. What is added can squeeze the spectators into the rest of a small cell, which can cost more than on a wide face at this coverage. Only a metal atom that is added, bare or in a complex, may bond to spectators, and not if one of its ligands is their like. Any other bond to one counts as another species, and so as another step. Whether such a layer would form, or last at a process's temperature, isn't tested here. Each reactant and product is at its lowest found, in a cell of its own with the whole layer. But Si2Cl6* was sought by landing the free molecule, so a lower form may lie behind a barrier. A path may pass through such a form, and the values still count from the given one.", "the_layer_alone_in_rev-vdW-DF2": {"copies_by_their_bonds": {"N to 1 Si": 4}}, "search": "The learned potential PET-MAD began 36 scans and 80 guesses with the bonds half made, tried tops in 192 further arrangements of the spectators, and refined the lowest. DFT tried 2 of its lowest paths, and a lower one may exist. Moves between sites, of the spectators too, are taken to be faster than the step.", "known_errors": ["Against 15 barriers of small molecules on Ru, Rh, Ir and NiAl, derived from measurements (three are those of functionals that match molecular beams, one of them RPBE), the mean absolute error was 0.41 eV (46% of the mean size) in rev-vdW-DF2, 0.50 (55%) in r²SCAN+rVV10, 0.35 (39%) in optB88-vdW and 0.16 (18%) in RPBE. On average rev-vdW-DF2 put the 7 from the gas 0.56 eV (77%) too low, the 5 splittings on the surface 0.29 eV (31%) too low and the 3 recombinations 0.28 eV (22%) too high. In rev-vdW-DF2, 29 differences between them of over 0.2 eV (0.87 on average) were 58% off, and 86% had the right sign. So rev-vdW-DF2 missed our pass mark (0.2 eV and 25%, with differences under 50% off and 85% right in sign). RPBE met it. Trends between faces are barely tested. No measured case had a halogen, a precursor or a large ligand, or was on Mo or a silicide.", "That check is of clean faces. Among spectators only two values were checked, water's binding among O on Ru and CO's barrier to burning among O on Rh (with 0.44 of a layer, against the measured 0.5), and the mean absolute error was 0.18 eV (20% of the mean size) in rev-vdW-DF2, 0.33 (37%) in r²SCAN+rVV10, 0.18 (21%) in optB88-vdW and 0.27 (30%) in RPBE. These are too few for a pass.", "A lower arrangement may exist. A fragment that is no step's reactant has seldom had such a start.", "Of 161 random states and tops on covered faces, a search twice as long from another seed found one lower by over 0.1 eV for 29 (18%), by 1.12 eV at most, and only a higher one for 25. It found one for 1 of the 2 that had none.", "In 14 random cases with no spin in the narrower cells, VASP's r²SCAN+rVV10 gave the saddles' heights over their two ends within 0.008 eV of this program's on average (1.0% of their mean size), and 0.04 eV at worst."], "outcome": "The top is a saddle that was converged on DFT's forces, with a negative curvature along its mode. DFT relaxations from its two sides gave the structures before and after it. Those could stop at 0.05 eV/Å, so either may be a shelf and no true minimum. It's the highest point of a path of several stages, not all of which DFT followed.", "top_above_the_reactants_eV": {"covered": {"rev-vdW-DF2": 1.67, "r²SCAN+rVV10": 1.98, "optB88-vdW": 1.65, "RPBE": 3.87, "range": "2.22 eV, 97% of their mean size (0.33 eV without RPBE)"}}, "top_above_the_free_molecule_eV": {"covered": {"rev-vdW-DF2": 1.09, "r²SCAN+rVV10": 1.37, "optB88-vdW": 0.84, "RPBE": 4.19, "range": "3.35 eV, 179% of their mean size (0.53 eV without RPBE)", "signs": "agree"}}, "rates": {"about": "By transition-state theory, at kT/h over the highest in free energy of the top and the two sides, with no tunnelling, diffusion or count of equivalent paths. Where two fragments meet, a constant is per site, and is to be multiplied by both coverages. The adsorbate's atoms vibrate harmonically on a rigid slab, with imaginary modes and those under 50 cm⁻¹ raised to that, which understates the entropy of what is loosely bound. They leave out the layer's own vibrations and the entropy of its arrangements. The products apart have no energy here, so no rise to them is counted.", "°C": [200, 300, 400], "forward": {"rev-vdW-DF2_zero_point_change_to_the_top_eV": -0.04, "rev-vdW-DF2_prefactor_over_the_top_at_300_°C_per_s": "1.5e+11", "log10_rate_constant_per_s": {"rev-vdW-DF2": [-6.3, -3.2, -1.0], "r²SCAN+rVV10": [-9.5, -5.9, -3.3], "optB88-vdW": [-6.0, -3.0, -0.9], "RPBE": [-29.6, -22.5, -17.4], "range": [23.6, 19.5, 16.5], "range_without_RPBE": [3.5, 2.9, 2.4]}}, "from_the_gas": {"about": "Of an ideal gas that is trapped at every collision, and then either leaves or takes this step, on 15 sites a nm². It assumes a free way to where the path begins, which may be a ready hole in the layer, so the real chance may be orders of magnitude lower.", "collisions_per_site_and_s_at_10_Pa": [4900.0, 4500.0, 4100.0], "log10_chance_per_collision_if_the_way_in_is_free": {"rev-vdW-DF2": [-17.7, -15.5, -13.9], "r²SCAN+rVV10": [-20.6, -17.9, -16.0], "optB88-vdW": [-15.0, -13.2, -12.0], "RPBE": [-50.7, -42.7, -37.1], "range": [35.7, 29.5, 25.1], "range_without_RPBE": [5.6, 4.7, 4.0]}}}, "in_rev-vdW-DF2": {"apart": {"Si2Cl6*": "it lies clear of the slab"}, "along_the_path": {"before": {"eV_against_the_top_on_the_structures_mesh": -0.19, "parting_Si2–Si5_Å": 2.42, "bonded": "Si to 1 Si"}, "top": {"eV_against_the_top_on_the_structures_mesh": 0.0, "parting_Si2–Si5_Å": 3.07, "bonded": "Cl to 1 Si; Si to 1 Si"}, "after": {"eV_against_the_top_on_the_structures_mesh": -1.04, "parting_Si2–Si5_Å": 4.77, "bonded": "Cl to 1 Si; Si to 1 Si"}}, "at_the_top": {"bonds_to_the_slab_Å": {"Cl3–Si(s)": [2.27], "Si5–Si(s)": [2.56]}, "own_bonds_Å": {"Cl1–Si2": 2.17, "Si2–Cl3": 2.46, "Si2–Cl4": 2.14, "Si5–Cl6": 2.1, "Si5–Cl7": 2.08, "Si5–Cl8": 2.12}, "bader_charge_e": -1.07, "bader_charges_e": {"Cl1": -0.73, "Si2": 1.42, "Cl3": -0.69, "Cl4": -0.72, "Si5": 1.82, "Cl6": -0.72, "Cl7": -0.74, "Cl8": -0.71}, "work_function_eV": {"the_layer_alone": 3.81, "with_it": 4.88}, "wavenumbers_cm-1": "70i 45 65 70 83 94 95 104 112 119 131 154 164 179 192 196 211 252 254 389 442 454 471 494", "to_the_nearest_spectators_Å": ["Cl6–H(l) 2.38", "Cl7–H(l) 2.56", "Cl7–N(l) 3.05"], "structure_Å": "Cl1 0.00 0.00 1.86; Si2 1.47 -0.76 3.26; Cl3 3.27 0.42 2.07; Cl4 1.33 0.64 4.87; Si5 0.16 -3.45 2.57; Cl6 1.91 -3.99 3.59; Cl7 -0.87 -5.25 2.54; Cl8 -0.91 -2.49 4.13; Si(s) 2.96 0.51 -0.17; Si(s) 0.03 -2.94 0.07; H(l) 1.44 -6.23 2.93; H(l) -1.54 -7.62 1.84; N(l) -3.77 -5.70 1.70"}}, "notes": ["The clean face's top is no saddle.", "Past the top further bonds part, to give SiCl3* + SiCl2* + Cl*, so the path doesn't end at the equation's products.", "In RPBE the reactant lies above the free molecule at this structure, so barriers and rates from that state mean little there."], "run_times": ["a search for a fragment's layers with the learned potential PET-MAD (165 atoms): 3,953 s on 16 vCPUs (AMD EPYC).", "anneals by molecular dynamics, and relaxations with a learned potential, and not DFT (120 atoms): 122 s on one shared H100.", "relaxations with a learned potential, and not DFT (120 atoms): 3 s on one shared H100.", "rev-vdW-DF2 relaxation of a slab in our DFT code, 5 runs (120 atoms): 144 to 410 s each on 16 vCPUs (AMD EPYC).", "rev-vdW-DF2 single point on a slab in our DFT code, with a search for lower electronic states, 4 runs (120 to 128 atoms): 85 to 1,082 s each on 16 vCPUs (AMD EPYC, Intel Xeon).", "a search for a fragment's poses with the learned potential PET-MAD (92 atoms): 610 s on 16 vCPUs (AMD EPYC).", "a search for a step's saddles with the learned potential PET-MAD, 2 runs (92 to 128 atoms): 4,203 to 5,658 s each on 16 vCPUs (AMD EPYC).", "a search for a fragment's poses among spectators with the learned potential PET-MAD (128 atoms): 542 s on 16 vCPUs (AMD EPYC).", "rev-vdW-DF2 search for a saddle and its ends in our DFT code, with the learned potential PET-MAD choosing the steps (128 atoms): 1,428 s on 16 vCPUs (AMD EPYC).", "r²SCAN+rVV10 single point on a slab in our DFT code, with a search for lower electronic states, 2 runs (120 to 128 atoms): 159 to 476 s each on 16 vCPUs (AMD EPYC, Intel Xeon).", "optB88-vdW single point on a slab in our DFT code, with a search for lower electronic states, 2 runs (120 to 128 atoms): 51 to 124 s each on 16 vCPUs (Intel Xeon).", "RPBE single point on a slab in our DFT code, with a search for lower electronic states, 2 runs (120 to 128 atoms): 41 to 140 s each on 16 vCPUs (AMD EPYC, Intel Xeon).", "rev-vdW-DF2 force constants of an adsorbate by finite differences in our DFT code, 2 runs (128 atoms): 386 to 412 s each on 16 vCPUs (AMD EPYC)."]}